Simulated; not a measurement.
{"formula": "ScTi2InC", "space_group": "P4/mmm", "property": "Bader charges", "method": {"name": "r²SCAN, with Bader's analysis of the density", "program": "our DFT code", "known_error": "In our tests on over 100 crystals, our DFT code's and VASP's mean charges of an element differed by 0.01 e in the median, and by about 0.3 e at most, in perchlorates, where our DFT code's match a calculation with all the electrons."}, "notes": ["A Bader charge is not an oxidation state: in a salt it's usually smaller, and in an alloy it also counts how the atoms share the space.", "Our own script averages the atoms' charges, and gives any maximum of the density on a bond between two like atoms of a non-metal or metalloid to those atoms.", "Electrons between the atoms, as in an electride, count as an atom's unless the density has a maximum there."], "caution": "The crystal's structure or ground state is in some doubt; see the notes after the results.", "values": {"mean_charges_e": {"Sc": 1.51, "Ti": 1.28, "In": -1.73, "C": -2.35}, "mean_basin_volumes_Å3": {"Sc": 10.8, "Ti": 11.9, "In": 31.3, "C": 15.4}}, "structure": {"cell": {"a": 4.263, "c": 4.479}, "sites": [["Sc", "1a", 0, 0, 0], ["Ti", "2e", 0, 0.5, 0.5], ["In", "1c", 0.5, 0.5, 0], ["C", "1b", 0, 0, 0.5]], "relaxed_in": "r²SCAN", "starting_structure": "a calculated one from the Alexandria database"}, "ground_state": {"method": "r²SCAN", "program": "our DFT code", "energy_above_hull_meV_per_atom": 32, "magnetic_order": "antiferromagnetic"}, "notes_on_the_results": {"notes": ["The remaining notes are on the crystal's structure and ground state.", "Only some starts reach its moments, and DFT often gives such a metal moments that the real one lacks, so this one's may not be real."]}, "run_times": {"this_property": ["Our DFT code, r²SCAN single point with Bader charges (10 atoms, 512 k-points, spin-polarised): 43 s on 4 vCPUs (AMD EPYC)."]}}